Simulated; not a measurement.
{"step": "Al–H → bare Al + H on a nearby anion", "site": "a dangling bond on Al, backed by three N", "place": "0.7 Å into the Al₀.₂₅Ga₀.₇₅N from interface 1, the metal face, (0001), of Al₀.₂₅Ga₀.₇₅N under Si₃N₄", "stack": "Si₃N₄ on the polar faces of Al₀.₂₅Ga₀.₇₅N", "series": ["the step X–H → bare X + H on a nearby anion (X is the site's own atom), at the dangling bonds in a stack of Si₃N₄ on the polar faces of Al₀.₂₅Ga₀.₇₅N", "X–H → bare X + H on a nearby anion (X is the site's own atom), at the dangling bond that H159 leaves in a stack of Si₃N₄ on the polar faces of Al₀.₂₅Ga₀.₇₅N, and in stacks of the same bonding, by the channel's share of Al"], "model": "The clean cell has 292 atoms and is 11.5 × 11.5 Å in the plane. It repeats 12 Å of Al₀.₂₅Ga₀.₇₅N and 11 Å of amorphous Si₃N₄, with no vacuum. In the plane the Al₀.₂₅Ga₀.₇₅N has r²SCAN's lattice constant of GaN (a = 3.184 Å). About a quarter of each plane's cations are Al, at random, but its band edges are an ordered alloy's. The film is one small network of about 3.0 g/cm³, which stands in for the glass. 10% of its atoms are H, which its band edges and permittivity leave out. Interface 1 has ten Ga–N and three Al–N bonds to the film. Interface 2 has seven N–Si bonds to the film, with three threefold N atoms left unbonded to it. Both faces' bonding was chosen by counting electrons, to fill every bond and to offset the crystal's polarisation. In r²SCAN the highest filled level, which lies mostly on N in the film, is 0.5 eV over the channel's valence edge. The cell has one twofold N atom, five fourfold N atoms and one fivefold Si atom. The cell has the bonds of a model of Si₃N₄ on the polar faces of GaN. That is one of 48 networks that were annealed by switching bonds under a model of springs, with 21 H atoms on chosen sorts of site. The learned potential PET-MAD relaxed the lowest, and r²SCAN chose among eight for a low energy, a clean gap, a small field in the channel and a usual density. The cell was aged until 47 anneals and pushes with PET-MAD proposed nothing that r²SCAN put 0.01 eV lower. r²SCAN then relaxed its atoms and its period. A real interface has many local structures, and this is only one.", "method": "Plane-wave PAW DFT in our DFT code, with waves that fade out about a cutoff of 510 eV and end at 561, the one k-point (¼, ¼, ¼) and 0.01 eV of Gaussian smearing. A model of springs sketched routes for this step, with its possible partners and the sides from which they meet. A learned potential followed those, and proposed 4 routes. The meta-GGA r²SCAN took a single point at each one's top, and relaxed the ends of the lowest 1, with all atoms free in a fixed lattice. It ran a climbing-image nudged elastic band of five inner images on 1 of them. The screened hybrid HSE06 then relaxed that route's ends and band again. The values in the double range-separated hybrid HISS are single points on HSE06's structures. The values in the GGA RPBE are single points on r²SCAN's structures. The periodic images of each stage's fitted dipole are removed by this study's own model of layered dielectrics. Every functional's start, top and end were solved with a search for lower electronic states. This is one step at one site of one model, and another mechanism can be lower. The energies have no vibrations, tunnelling or temperature.", "known_errors": "Against 10 measured activation energies of H₂'s reaction with dangling bonds and of the H's loss, with zero-point terms, HSE06 was 0.35 eV off on average (16% of their size). That missed our marks, but beat predicting no change between like cases. The others' mean misses were: HISS 0.36 eV (17%), r²SCAN 0.39 eV (18%). At the Si and Ge of a channel, its barriers counted from H₂ in the gas were on average 0.33 eV too low (21%), and its energies to free an H atom 0.48 eV too high (18%). Some of the measured barriers count from H₂ dissolved in the oxide, which could move that first error by 0.1 eV (6%) either way. Those are all in Si, SiGe, SiC or SiO₂, and no other material's, passivant's or step's energy was checked. In 162 cases drawn at random, a wider search from another seed found a top over 0.1 eV lower in r²SCAN for 11, by up to 1.05 eV (65% of its barrier). In 124 cases, VASP's r²SCAN barrier on the same structures differed by 0.01 eV on average (0.9%).", "conventions": "The reaction energy is the end's less the start's. Each is this route's own local minimum, with the reactants or the products side by side, and their lowest form can lie well under it. Atoms keep their numbers in the clean stack, but for added ones and the site's own H, which follow those, and z runs across the layers. Each near atom is given in one periodic image, so a bond may cross the cell's edge. An IAO charge is an atom's charge in our DFT code's intrinsic atomic orbitals.", "bonds_in_HSE06": {"broken": ["Al136–H293"], "formed": ["N291–H293"]}, "barrier_eV": {"HSE06": 2.26, "HISS": 2.6, "r²SCAN": 2.25, "RPBE": 1.96}, "reverse_barrier_eV": {"HSE06": 0.1, "HISS": 0.14, "r²SCAN": 0.06, "RPBE": 0.04}, "reaction_energy_eV": {"HSE06": 2.16, "HISS": 2.46, "r²SCAN": 2.19, "RPBE": 1.92}, "agreement_of_the_functionals": {"spread_of_the_barrier": "0.64 eV, or 28% of HSE06's barrier", "all_give_the_reaction_energy_one_sign": true}, "paths": {"HSE06": {"distance_along_it_angstrom": [0.0, 0.32, 0.61, 0.99, 1.32, 1.64, 2.02], "uncorrected_energy_eV": [0.0, 0.04, 0.2, 0.78, 1.73, 2.27, 2.17], "lengths_angstrom": {"Al136–H293": [1.6, 1.59, 1.61, 1.76, 2.05, 2.35, 2.67], "N291–H293": [2.61, 2.49, 2.33, 2.0, 1.64, 1.25, 1.06]}}, "r²SCAN": {"distance_along_it_angstrom": [0.0, 0.29, 0.69, 1.03, 1.37, 1.71, 2.03], "uncorrected_energy_eV": [0.0, 0.03, 0.23, 0.76, 1.73, 2.25, 2.2], "lengths_angstrom": {"Al136–H293": [1.59, 1.59, 1.61, 1.75, 2.05, 2.37, 2.64], "N291–H293": [2.6, 2.52, 2.3, 2.01, 1.63, 1.23, 1.07]}}}, "hydrogen's_vibrations_in_r²SCAN": {"moving_atoms_with_all_others_held": ["H293"], "harmonic_modes_per_cm": {"start": [686, 718, 1891], "top": ["1019i", 1155, 1232], "end": [998, 1157, 2340]}, "zero_point_energy_to_add_eV": {"barrier": {"H": -0.056, "D": -0.04}, "reverse_barrier": {"H": -0.131, "D": -0.092}, "reaction_energy": {"H": 0.074, "D": 0.053}}}, "rates": {"about": "Estimates as (kT/h) exp(−barrier/kT), with any zero-point term above, and with no entropy or tunnelling. They are for atoms that already lie as at that end, so the supply of a reactant isn't in them. A barrier under 0.15 eV has none, nor has a path with no top between its ends, or an end that is held or that lies over a dip. The isotope ratio is from the harmonic partition functions of the modes above. An error of 0.1 eV is a factor of 18 at 125 °C, and of 6 at 400 °C.", "forward at 125 °C": {"log10_per_second": {"HSE06": -15.0, "HISS": -19.3, "r²SCAN": -14.9, "RPBE": -11.2}, "spread_in_decades": 8.1, "rate_over_that_with_D_for_every_moving_H": 1.9}, "forward at 400 °C": {"log10_per_second": {"HSE06": -3.4, "HISS": -5.9, "r²SCAN": -3.3, "RPBE": -1.1}, "spread_in_decades": 4.8, "rate_over_that_with_D_for_every_moving_H": 1.6}}, "electrons_in_HSE06": {"gap of Al₀.₂₅Ga₀.₇₅N, eV": 3.72, "start": {"iao_charges": {"H293": -0.27, "Al136": 0.92, "N291": -1.12}}, "top": {"iao_charges": {"H293": 0.16, "Al136": 0.48, "N291": -0.98}, "localised orbitals over the valence edge of Al₀.₂₅Ga₀.₇₅N": [{"eV": 2.41, "spin": "both", "filling": 1.0, "largest_shares": {"Al136": 0.24, "H293": 0.22, "H186": 0.09, "N291": 0.09}}]}, "end": {"iao_charges": {"H293": 0.27, "Al136": 0.4, "N291": -0.95}, "localised orbitals over the valence edge of Al₀.₂₅Ga₀.₇₅N": [{"eV": 2.8, "spin": "both", "filling": 1.0, "largest_shares": {"Al136": 0.3, "H293": 0.14, "H186": 0.12, "N121": 0.06}}]}}, "ends_in_HSE06": {"start": [{"atom": "H293", "bonds_angstrom": {"Al136": 1.595}}, {"atom": "Al136", "bonds_angstrom": {"H293": 1.595, "N129": 1.907, "N121": 1.915, "N122": 1.92}, "bond_angles_degrees": [102.4, 104.8, 110.0, 111.4, 113.6, 114.3]}, {"atom": "N291", "bonds_angstrom": {"Si229": 1.704, "Si203": 1.722, "Si194": 1.79}, "bond_angles_degrees": [88.2, 112.5, 126.9]}], "end": [{"atom": "H293", "bonds_angstrom": {"N291": 1.062}}, {"atom": "Al136", "bonds_angstrom": {"N121": 1.985, "N129": 1.994, "N122": 2.009}, "bond_angles_degrees": [101.3, 105.5, 107.7]}, {"atom": "N291", "bonds_angstrom": {"H293": 1.062, "Si229": 1.759, "Si203": 1.802, "Si194": 1.928}, "bond_angles_degrees": [86.4, 105.7, 106.8, 110.5, 117.7, 124.1]}]}, "near_atoms_in_HSE06_angstrom": {"start": {"H293": [-0.93, 0.3, -0.87], "N291": [0.35, -0.41, 1.29], "H186": [-0.72, 1.43, 0.22], "Al136": [-0.82, 0.49, -2.45], "Si229": [0.17, -2.08, 1.02], "N185": [-0.62, 2.18, 0.92], "Si194": [-1.27, -0.4, 2.04], "Si203": [1.85, -0.03, 2.05], "H160": [2.54, -0.09, -0.81], "N242": [-1.54, -2.03, 1.44], "N240": [0.84, -2.85, -0.28], "Si193": [1.0, 2.69, 1.03], "N281": [2.19, 1.53, 1.62], "N121": [0.51, -0.76, -3.0], "N280": [-2.55, 0.63, 1.67], "H156": [-2.89, -1.7, 0.27], "N122": [-0.35, 2.28, -2.97], "N285": [0.55, -2.66, 2.66], "N181": [1.41, 0.15, 3.7], "N129": [-2.58, 0.08, -3.04], "N277": [-1.32, -0.9, 3.77], "Ga150": [-3.08, -1.66, -2.34], "H182": [0.85, -0.59, 4.1]}, "top, those over 0.1 Å from the start": {"H293": [0.0, 0.0, 0.0], "N291": [0.31, -0.39, 1.15], "H186": [-0.77, 1.52, 0.13], "Al136": [-0.73, 0.46, -2.18], "H160": [2.68, -0.05, -0.79]}, "end, those over 0.1 Å from the start": {"H293": [0.2, 0.01, 0.25], "H186": [-0.78, 1.51, 0.11], "Al136": [-0.76, 0.47, -2.19], "Si194": [-1.39, -0.42, 2.07], "H160": [2.7, -0.05, -0.78]}}, "run_times": ["r²SCAN relaxation in our DFT code (292 atoms): 58 s on 16 vCPUs (AMD EPYC).", "r²SCAN single point with a search for lower states in our DFT code, 4 runs (292 atoms): 121 to 284 s each on 16 vCPUs (AMD EPYC, Intel Xeon).", "sketches of the reaction's routes from a model of springs: 6 s on 2 vCPUs (AMD EPYC).", "searches for saddles and their ends with a learned potential, and not DFT (292 atoms): 25 s on one shared H100.", "r²SCAN single point in our DFT code, 4 runs (292 atoms): 53 to 82 s each on 16 vCPUs (Intel Xeon).", "r²SCAN relaxation of a reaction's end in our DFT code, 2 runs (292 atoms): 129 to 387 s each on 16 vCPUs (AMD EPYC, Intel Xeon).", "r²SCAN elastic band in our DFT code (292 atoms): 1,342 s on 16 vCPUs (Intel Xeon).", "HSE06 relaxation in our DFT code (292 atoms): 342 s on 16 vCPUs (AMD EPYC).", "HSE06 single point with a search for lower states in our DFT code (292 atoms): 37 s on one H200.", "HSE06 relaxation of a reaction's end in our DFT code, 2 runs (292 atoms): 438 to 861 s each on 16 vCPUs (AMD EPYC 9755).", "HSE06 elastic band in our DFT code (292 atoms): 3,219 s on 32 vCPUs (Intel Xeon).", "HSE06 single point with a search for lower states in our DFT code, 3 runs (292 atoms): 607 to 1,420 s each on 32 vCPUs (AMD EPYC, Intel Xeon).", "HISS single point with a search for lower states in our DFT code, 3 runs (292 atoms): 664 to 1,254 s each on 32 vCPUs (AMD EPYC, Intel Xeon).", "HISS single point with a search for lower states in our DFT code (292 atoms): 59 s on one H200.", "RPBE single point with a search for lower states in our DFT code, 4 runs (292 atoms): 109 to 169 s each on 16 vCPUs (AMD EPYC, AMD EPYC 9R45, Intel Xeon, Intel Xeon 6975P-C).", "r²SCAN displacements of hydrogen in our DFT code, 3 runs (292 atoms): 312 to 1,030 s each on 16 vCPUs (Intel Xeon)."]}